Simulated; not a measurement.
{"series": "H that takes the H off one passivated site (at H116, a dangling bond on Si, backed by two Si and one Ge) in a stack of HfO₂/SiO₂ on Si₀.₅Ge₀.₅(001), by that H", "what_changes": "that H", "about": "These values are gathered from the members' own records, and the series may have further members that aren't given here. A pair of members is compared in the methods that have both. The methods disagree on it if two put it in opposite orders, each by more than any stated margin, and it's otherwise too close to tell if one is within that margin. Signs are counted likewise. A percentage is null where the mean size is within the margin. Agreement between methods doesn't show that they're right.", "quantities": [{"quantity": "the barrier from the start, in eV", "methods_and_checks": ["Plane-wave PAW DFT, with waves that fade out about a cutoff of 510 eV and end at 561, the one k-point (¼, ¼, ¼) and 0.01 eV of Gaussian smearing. A learned potential proposed each route, and r²SCAN and HSE06 each relaxed its ends and its elastic band, unless a member's note says otherwise. The other hybrids are single points on HSE06's path, and the other functionals on r²SCAN's. Each member has its own lowest route, so the partner atoms can differ, as well as what the series changes. A route has a start and an end. Each is this route's own local minimum, with the reactants or the products side by side, and their lowest form can lie well under it. A site alone was relaxed once from the clean stack's structure, with no search for lower forms. Against 10 measured activation energies of H₂'s reaction with dangling bonds and of the H's loss, with zero-point terms, HSE06 was 0.35 eV off on average (16% of their size). That missed our marks, but beat predicting no change between like cases. The others' mean misses were: HISS 0.36 eV (17%), r²SCAN 0.39 eV (18%). At the Si and Ge of a channel, its barriers counted from H₂ in the gas were on average 0.33 eV too low (21%), and its energies to free an H atom 0.48 eV too high (18%). Some of the measured barriers count from H₂ dissolved in the oxide, which could move that first error by 0.1 eV (6%) either way. Those are all in Si, SiGe, SiC or SiO₂, and no other material's, passivant's or step's energy was checked. For HfO₂/SiO₂ on Si₀.₅Ge₀.₅(001), the HSE06 barrier for holes from amorphous HfO₂ into amorphous SiO₂, as a mean over its interfaces, is 0.54 eV (53%) under the median of 2 laboratories' measurements. For HfO₂/SiO₂ on Si₀.₅Ge₀.₅(001), the HSE06 barrier for electrons from Si₀.₅Ge₀.₅ into amorphous SiO₂, as a mean over its interfaces, is 0.75 eV (24%) under one laboratory's measurement. "], "members": [{"member": "H in a bond of the channel, with the charge +1", "note": "The step is Si–H + H in a bond of the channel → bare Si + H₂, in a cell of charge +1.", "HSE06": 0.73, "HISS": 0.86, "r²SCAN": 0.72}, {"member": "a proton on an anion", "note": "The step is Si–H + H on an anion → bare Si + H₂, in a cell of charge +1. In r²SCAN another route's start, with the reactants placed otherwise, lies 0.29 eV under this one's, so the barrier from there is that much higher.", "HSE06": 1.21, "HISS": 1.36, "r²SCAN": 1.09}], "agreement": {"margin": 0.05, "all methods": {"on_each_member's_sign": {"agree": 2, "disagree": 0}, "on_each_pair's_order": {"agree": 1, "disagree": 0}}, "HISS against HSE06": {"on_each_member's_sign": {"agree": 2, "disagree": 0}, "on_each_pair's_order": {"agree": 1, "disagree": 0}, "mean_difference": 0.14, "mean_absolute_difference_as_percent_of_the_mean_size": 14.4, "mean_absolute_difference_in_changes_between_members_as_percent_of_their_mean_size": 4.2}, "r²SCAN against HSE06": {"on_each_member's_sign": {"agree": 2, "disagree": 0}, "on_each_pair's_order": {"agree": 1, "disagree": 0}, "mean_difference": -0.065, "mean_absolute_difference_as_percent_of_the_mean_size": 6.7, "mean_absolute_difference_in_changes_between_members_as_percent_of_their_mean_size": 22.9}}}, {"quantity": "the reverse barrier, in eV", "methods_and_checks": ["Plane-wave PAW DFT, with waves that fade out about a cutoff of 510 eV and end at 561, the one k-point (¼, ¼, ¼) and 0.01 eV of Gaussian smearing. A learned potential proposed each route, and r²SCAN and HSE06 each relaxed its ends and its elastic band, unless a member's note says otherwise. The other hybrids are single points on HSE06's path, and the other functionals on r²SCAN's. Each member has its own lowest route, so the partner atoms can differ, as well as what the series changes. A route has a start and an end. Each is this route's own local minimum, with the reactants or the products side by side, and their lowest form can lie well under it. A site alone was relaxed once from the clean stack's structure, with no search for lower forms. Against 10 measured activation energies of H₂'s reaction with dangling bonds and of the H's loss, with zero-point terms, HSE06 was 0.35 eV off on average (16% of their size). That missed our marks, but beat predicting no change between like cases. The others' mean misses were: HISS 0.36 eV (17%), r²SCAN 0.39 eV (18%). At the Si and Ge of a channel, its barriers counted from H₂ in the gas were on average 0.33 eV too low (21%), and its energies to free an H atom 0.48 eV too high (18%). Some of the measured barriers count from H₂ dissolved in the oxide, which could move that first error by 0.1 eV (6%) either way. Those are all in Si, SiGe, SiC or SiO₂, and no other material's, passivant's or step's energy was checked. For HfO₂/SiO₂ on Si₀.₅Ge₀.₅(001), the HSE06 barrier for holes from amorphous HfO₂ into amorphous SiO₂, as a mean over its interfaces, is 0.54 eV (53%) under the median of 2 laboratories' measurements. For HfO₂/SiO₂ on Si₀.₅Ge₀.₅(001), the HSE06 barrier for electrons from Si₀.₅Ge₀.₅ into amorphous SiO₂, as a mean over its interfaces, is 0.75 eV (24%) under one laboratory's measurement. "], "members": [{"member": "H in a bond of the channel, with the charge +1", "note": "The step is Si–H + H in a bond of the channel → bare Si + H₂, in a cell of charge +1.", "HSE06": 0.34, "HISS": 0.34, "r²SCAN": 0.52}, {"member": "a proton on an anion", "note": "The step is Si–H + H on an anion → bare Si + H₂, in a cell of charge +1. In r²SCAN another route's start, with the reactants placed otherwise, lies 0.29 eV under this one's, so the barrier from there is that much higher.", "HSE06": 0.34, "HISS": 0.33}], "agreement": {"margin": 0.05, "all methods": {"on_each_member's_sign": {"agree": 2, "disagree": 0}, "on_each_pair's_order": {"agree": 0, "disagree": 0, "too_close_to_tell": 1}}, "HISS against HSE06": {"on_each_member's_sign": {"agree": 2, "disagree": 0}, "on_each_pair's_order": {"agree": 0, "disagree": 0, "too_close_to_tell": 1}, "mean_difference": -0.005, "mean_absolute_difference_as_percent_of_the_mean_size": 1.5, "mean_absolute_difference_in_changes_between_members_as_percent_of_their_mean_size": null}}}, {"quantity": "the reaction energy, in eV", "methods_and_checks": ["Plane-wave PAW DFT, with waves that fade out about a cutoff of 510 eV and end at 561, the one k-point (¼, ¼, ¼) and 0.01 eV of Gaussian smearing. A learned potential proposed each route, and r²SCAN and HSE06 each relaxed its ends and its elastic band, unless a member's note says otherwise. The other hybrids are single points on HSE06's path, and the other functionals on r²SCAN's. Each member has its own lowest route, so the partner atoms can differ, as well as what the series changes. A route has a start and an end. Each is this route's own local minimum, with the reactants or the products side by side, and their lowest form can lie well under it. A site alone was relaxed once from the clean stack's structure, with no search for lower forms. Against 10 measured activation energies of H₂'s reaction with dangling bonds and of the H's loss, with zero-point terms, HSE06 was 0.35 eV off on average (16% of their size). That missed our marks, but beat predicting no change between like cases. The others' mean misses were: HISS 0.36 eV (17%), r²SCAN 0.39 eV (18%). At the Si and Ge of a channel, its barriers counted from H₂ in the gas were on average 0.33 eV too low (21%), and its energies to free an H atom 0.48 eV too high (18%). Some of the measured barriers count from H₂ dissolved in the oxide, which could move that first error by 0.1 eV (6%) either way. Those are all in Si, SiGe, SiC or SiO₂, and no other material's, passivant's or step's energy was checked. For HfO₂/SiO₂ on Si₀.₅Ge₀.₅(001), the HSE06 barrier for holes from amorphous HfO₂ into amorphous SiO₂, as a mean over its interfaces, is 0.54 eV (53%) under the median of 2 laboratories' measurements. For HfO₂/SiO₂ on Si₀.₅Ge₀.₅(001), the HSE06 barrier for electrons from Si₀.₅Ge₀.₅ into amorphous SiO₂, as a mean over its interfaces, is 0.75 eV (24%) under one laboratory's measurement. "], "members": [{"member": "H in a bond of the channel, with the charge +1", "note": "The step is Si–H + H in a bond of the channel → bare Si + H₂, in a cell of charge +1.", "HSE06": 0.39, "HISS": 0.51, "r²SCAN": 0.21}, {"member": "a proton on an anion", "note": "The step is Si–H + H on an anion → bare Si + H₂, in a cell of charge +1. In r²SCAN another route's start, with the reactants placed otherwise, lies 0.29 eV under this one's, so the barrier from there is that much higher.", "HSE06": 0.86, "HISS": 1.03}], "agreement": {"margin": 0.05, "all methods": {"on_each_member's_sign": {"agree": 2, "disagree": 0}, "on_each_pair's_order": {"agree": 1, "disagree": 0}}, "HISS against HSE06": {"on_each_member's_sign": {"agree": 2, "disagree": 0}, "on_each_pair's_order": {"agree": 1, "disagree": 0}, "mean_difference": 0.145, "mean_absolute_difference_as_percent_of_the_mean_size": 23.2, "mean_absolute_difference_in_changes_between_members_as_percent_of_their_mean_size": 10.6}}}]}